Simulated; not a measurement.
{"formula": "ZrO2", "space_group": "P4_2/nmc", "property": "point defect", "of": {"defect": "interstitial Ar"}, "method": {"name": "DD-RSH-CAM supercell at one k-point, with the atoms relaxed from where r²SCAN left them after a search in PBEsol, and corrected for its size, with r²SCAN's changes of energy in a larger supercell of 144 atoms", "program": "VASP 6.6.1, with our DFT code for the band gap and the permittivities, and pydefect 0.10.1 for the correction", "known_error": "This sort of defect wasn't checked systematically, but donors' levels deeper than 0.1 eV were 0.4 eV from measured ones on average, and anion vacancies' 0.2 eV; those tests had no larger supercell and no relaxation in the hybrid. This method failed a later check on impurities of many sorts, though it would have passed without the cases in Ge. It missed 6 of 24 measured levels, and we allowed at most a fifth. With each missed one put at a band edge, it was off by 19% of the gap on average, and a guess of mid-gap by 28%. That leaves out 82 more, which it hadn't settled or hadn't been run for. Of the 17 in hosts other than Ge it missed 3, and was off by 14%, against that guess's 25%."}, "notes": ["Charges from +4 to −2 were calculated, in a supercell of 60 atoms whose images lie 9.6 Å apart. There, at one mean-value k-point, away from Γ, VASP relaxed 18 defect structures with PBEsol, and then, with r²SCAN, the best at each charge that the defect held. A relaxation stops, often at its first step in the second functional, once it is predicted to gain under 4 meV more in the first or 8 meV in the second, and that gain is counted. One that runs out of steps may have up to 50 meV left. The size correction (after Kumagai and Oba) uses a static permittivity of 18 to 75 by axis.", "Each charge's spin was chosen at a k-point that splits degenerate levels, and in PBEsol unless another came close there, so a higher one may be the true one. Only its likeliest places were calculated, so a lower one may have been missed. Only the nearest neighbours are listed, so longer bonds may be left out.", "The remaining notes are on the crystal's structure and ground state.", "The gap in r²SCAN is typically 20 to 30% too narrow, by our tests."], "values": {"host_band_gap_eV": 6.66, "stable_charges": null, "transition_levels": [{"charges": "+4/+2", "above_valence_band_eV": 2.28, "below_conduction_band_eV": 4.38}, {"charges": "+2/0", "above_valence_band_eV": 2.85, "below_conduction_band_eV": 3.81}]}, "structure": {"origin_choice": 2, "cell": {"a": 3.601, "c": 5.228}, "sites": [["Zr", "2a", 0.75, 0.25, 0.75], ["O", "4d", 0.25, 0.25, 0.0532]], "relaxed_in": "r²SCAN", "starting_structure": "a calculated one from the Materials Project"}, "ground_state": {"method": "r²SCAN", "program": "our DFT code", "energy_above_hull_meV_per_atom": 27, "magnetic_order": "none"}, "notes_on_the_results": {"notes": ["Where this defect is positive or negative, the Ar atom itself probably stays neutral, and the carriers lie mostly on the host's atoms, so those levels aren't Ar's own. It wasn't tested whether the same distortion would hold them without the Ar, and no barrier to it was calculated.", "VASP then relaxed the perfect cell and seven of the defect's structures in DD-RSH-CAM, on the same lattice. The perfect cell's atoms moved by up to 0.02 Å, which gained 0.04 eV, and the defect's structures were given the same moves beforehand. The valence-band top is the perfect cell's highest level, moved by r²SCAN's step from its k-point to the true top. The gap of 6.66 eV is DD-RSH-CAM's by our DFT code on r²SCAN's structure, plus the 0.04 eV by which relaxing widened it at the cell's k-point. DD-RSH-CAM's share of exact exchange falls from 100% at short range to 20% at long range, which is the inverse of the crystal's electronic permittivity, and is half way between at 0.3 Å. Where a band edge is made of d levels whose shell isn't full, DD-RSH-CAM's gap can be far too wide: by 1 to 3 eV in the monoxides from MnO to NiO (Liu et al., 2020, J. Phys.: Condens. Matter 32, 015502). In our tests it is 0.7 eV too wide in TiO₂, whose shell is empty, and in LiCoO₂, whose cobalt has no moment, it is 6.5 eV where HSE06 gives 4.2.", "A charge of −2 isn't counted, since in r²SCAN the last carrier at −2 lies on the host, and is repelled by the defect.", "With r²SCAN, VASP also relaxed the states that are stable or nearly so in a larger supercell, of 144 atoms whose images lie 12.7 Å apart, and corrected them likewise. That changed their energies by −0.52 eV at +4, −0.48 eV at +3, −0.42 eV at +2, −0.24 eV at +1, −0.06 eV at 0, +0.04 eV at −1 and −0.05 eV at −2. DD-RSH-CAM wasn't run in that cell, and its energies at those charges are given the same changes. A still larger cell might move a level by up to as much again, either way.", "As the Fermi level rises through the gap, the defect's charge seems to go from +4 to +2, then 0, then −2. (+4/+2) lies 2.28 eV above the valence-band top and 4.38 eV below the conduction-band bottom. It takes more than one electron at once (negative U), and there the charge +3 lies 0.56 eV higher. (+2/0) lies 2.85 eV above the valence-band top and 3.81 eV below the conduction-band bottom. It takes more than one electron at once (negative U), and there the charge +1 lies 0.79 eV higher. (0/−2) isn't settled, and came out 5.90 eV above the valence-band top and 0.75 eV below the conduction-band bottom. It takes more than one electron at once, but there the charge −1 lies 0.09 eV higher, so near that a negative U isn't shown.", "Counting from the valence-band top, the study from r²SCAN's energies, in HSE06's gap of 5.7 eV, has (+4/+2) at 1.59 eV; (+2/0) at 2.11 eV; (0/−1) at 5.15 eV; (−1/−2) at 5.35 eV. That puts (+4/+2) 4.12 eV, (+2/0) 3.59 eV, (0/−1) 0.55 eV and (−1/−2) 0.35 eV below HSE06's conduction-band bottom. Not all of that study's levels are settled.", "At a charge of 0, it has 8 O at 2.41 to 2.48 Å and 6 Zr at 2.69 to 2.86 Å. At a charge of −2, with two unpaired electrons and 78% of the atoms' spin on two Zr, it has 8 O at 2.44 to 2.52 Å and 6 Zr at 2.67 to 2.89 Å. At a charge of +2, it has 7 O at 2.36 to 2.87 Å and 3 Zr at 2.50 to 2.57 Å, and one O atom has moved 1.5 Å away from it. At a charge of +4, it has 6 O at 2.42 to 2.67 Å and 2 Zr at 2.45 to 2.49 Å, and 2 O atoms have moved 1.3 Å away from it.", "The defect's own relaxation in DD-RSH-CAM gained 0.14 eV at +4, 0.14 eV at +3, 0.10 eV at +2, 0.07 eV at +1, 0.05 eV at 0, 0.05 eV at −1 and 0.25 eV at −2.", "The following capture's numbers are only for information, and aren't settled, since one of its two states isn't counted as stable. At a charge of −2 the defect can capture a hole from the valence-band top, which frees 5.81 eV. The atoms then move, by 5.0 amu^½ Å in mass-weighted distance, and give 0.64 eV to phonons, so the emission peaks at 5.18 eV. Of that relaxation, 0.29 eV is the correction for the cell's size, mostly for the ions' polarisation beyond it. The motion and its forces are only those within the cell. By the forces that set off that motion, the phonons' mean energy is 63 meV, and so the Huang–Rhys factor is 10. That makes the band 0.47 eV wide at half its height in the cold, and 0.51 eV at 300 K. The two states' parabolas cross 10.5 eV up, which is the classical barrier to capture without light. Any error in DD-RSH-CAM's gap passes into these energies. This capture is at the level (−1/−2), 5.81 eV above the valence-band top and 0.84 eV below the conduction-band bottom. That isn't among the levels above, since the state at a charge of −1 misses being stable by 0.09 eV where it comes nearest. In that state, with one unpaired electron and 79% of the atoms' spin on four Zr, it has 8 O at 2.41 to 2.49 Å and 6 Zr at 2.67 to 2.84 Å.", "The functionals r²SCAN and HSE06 agree that this defect can turn positive (a donor level) or negative (an acceptor level), and that it is stable at a charge of +4, +2, 0 and −1. A level counts here however deep it is, and needn't dope the crystal. Further charges may be stable in each. The defect has no settled list of charges in DD-RSH-CAM. Of the levels that can be compared, (+4/+2) differs most: r²SCAN, HSE06 and DD-RSH-CAM put it 28%, 29% and 34% of the way up their gaps, and differ by 6% of the gap. These results aren't independent: each hybrid starts from r²SCAN's structures and spins and tries no other charge, and r²SCAN takes HSE06's band edges.", "Across a series of dopants between the atoms in this crystal, r²SCAN, HSE06 and DD-RSH-CAM mostly agree on the trend of the levels that all three give as values. Among 11 dopants, 33 pairs of those levels have the same charges and lie at least 5% of the gap apart in some functional, and all three put 28 of these pairs in the same order. That leaves out any level that one of them doesn't settle, on which they may agree less. On whether a dopant can turn positive, negative, both or neither anywhere in the gap, they agree for 10 of the 11 whose stable charges all three give.", "The remaining notes are on the crystal's structure and ground state.", "The crystal lies 27 meV per atom above another structure of this formula, a measured one (COD 2300296) in space group P2_1/c."]}, "run_times": {"this_property": ["Our DFT code, r²SCAN DFPT permittivity and Born charges with their ground state (6 atoms, 150 k-points, further k-points of its own for the field's response): 7 s on 4 vCPUs (AMD EPYC).", "Our DFT code, RPA@r²SCAN dielectric matrix at one q-point with its ground state (6 atoms, 8 k-points, 609 empty bands, 150 eV screening cutoff): 5 s on 4 vCPUs (AMD EPYC).", "Our DFT code, DD-RSH-CAM single point (6 atoms, 72 k-points): 10 s on 16 vCPUs (AMD EPYC).", "Our DFT code, DD-RSH-CAM's screened stand-in single point with band energies (6 atoms, 72 k-points, bands at 4 k-points): 15 s on 16 vCPUs (AMD EPYC).", "Our DFT code, r²SCAN single point (6 atoms, 150 k-points): 6 s on 4 vCPUs (Intel Xeon).", "Our DFT code, HSE06 single point with band energies (6 atoms, 72 k-points, bands at 4 k-points): 11 s on 16 vCPUs (AMD EPYC).", "Our DFT code, r²SCAN single point with band energies (6 atoms, 256 k-points, bands at 4 k-points): 9 s on 4 vCPUs (Intel Xeon).", "Our DFT code, r²SCAN DFPT Γ-point phonons, permittivity and Born charges with their ground state (6 atoms, 150 k-points, further k-points of its own for the field's response): 19 s on 4 vCPUs (AMD EPYC).", "pydefect, finite-size charge corrections, 36 runs: 1 to 3 s each on 4 vCPUs (AMD EPYC), summing to 83 s.", "Its runs, timed or not, include those on the perfect crystal, and the semilocal search for the defect's structures."]}}